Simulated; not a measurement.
{"material": "Pb(111) on Si-ended Mo₃Si(110) (A15 structure)", "family": "metal films on silicides and a germanide", "design": {"metal": "Pb(111)", "substrate": "Mo3Si(110):Si"}, "interface": "Pb(111) on Si-ended Mo₃Si(110) (A15 structure)", "metal_structure": "fcc", "model": "A clean film on a clean face, at 0 K. It is strained to a common cell with at least six of its atoms to a layer, and never to a smaller one or a multiple of that, even where the two lattices match, so it usually meets the face at many different sites. The work of adhesion is the work to part them, or twice the metal's surface energy if that is less. The contact angle follows from it by the Young–Dupré equation.", "method": "r²SCAN+rVV10 with PAW at 450 eV, in the DFT code. The learned potential PET-MAD searched for the face's reconstruction and the film's placing, and DFT relaxed the lowest that it found, with the ceramic's lower half held and the film's outer layers rigid. There is no dipole correction. Each material's crystal and surface energy, and an insulator's band edges, were calculated once beforehand, and aren't among this design's timed runs.", "check_against_measurements": {"summary": "No measurement of wetting was found for these crystals, so the values are unchecked. On insulating oxides and halides, the same method's changes were 0.73 J/m² off, against 0.84 for predicting none.", "properties": {}}, "known_limit": "The work to part is the strained film's, while the metal's surface energy is the unstrained one. The contact angle, the cap on the work of adhesion and any interface energy therefore mix the two, and may be biased where the strain changes the film's area by over 5%, as it does in this cell. The size of that bias wasn't calculated.", "warnings": ["This face's ending names its highest atoms, or an ionic crystal's highest cation, which needn't make up its whole outer plane.", "To fit the cell, the film is strained by over 7% in one direction, far more than a thick film would hold. The work to part is that strained film's, while the metal's surface energy, which sets the contact angle and caps the work of adhesion, is the unstrained one."], "work_of_adhesion_J_per_m2": 0.93, "work_to_part_J_per_m2": 1.29, "work_to_part_before_sides_relax_J_per_m2": 1.55, "work_to_part_by_PET_MAD_J_per_m2": 1.09, "given_back_as_sides_relax_J_per_m2": {"film": 0.22, "ceramic": 0.04}, "contact_angle_degrees": 0, "metal_surface_energy_J_per_m2": 0.47, "ceramic_surface_energy_mean_of_both_faces_J_per_m2": 3.19, "first_layer_above_highest_ceramic_atom_angstrom": 2.29, "first_layer_to_nearest_ceramic_atom": {"Pb–Mo": {"least_angstrom": 3.11, "mean_angstrom": 3.3, "film_atoms": 10, "film_atoms_near_the_least": 8, "near_means_within_angstrom": 0.35}, "Pb–Si": {"least_angstrom": 2.84, "mean_angstrom": 2.92, "film_atoms": 10, "film_atoms_near_the_least": 10, "near_means_within_angstrom": 0.35}}, "in_the_top_angstrom_of_a_cell_of_the_bare_face": "2 Si and 2 Mo", "area_angstrom2": 100.8, "film_principal_strains": [0.0333, -0.0821], "angle_as_laid_between_film_shortest_in_plane_bond_and_face_shortest_repeat_degrees": 25.2, "k_mesh": [4, 2, 1], "crystals": ["Mo₃Si is indexed in Pm-3n, with a = 4.874 Å, as DFT relaxed it. It started from the Crystallography Open Database's entry 1539541, which PET-MAD relaxed first."], "structure_relaxed_by_PET_MAD": {"cell_angstrom": [[-6.893, 0.0, 0.0], [0.0, -14.622, 0.0], [0.0, 0.0, 31.575]], "elements": ["Mo", "Mo", "Mo", "Mo", "Mo", "Mo", "Mo", "Mo", "Mo", "Mo", "Mo", "Mo", "Mo", "Mo", "Mo", "Mo", "Mo", "Mo", "Si", "Si", "Si", "Si", "Si", "Si", "Mo", "Mo", "Mo", "Mo", "Mo", "Mo", "Mo", "Mo", "Mo", "Mo", "Mo", "Mo", "Mo", "Mo", "Mo", "Mo", "Mo", "Mo", "Si", "Si", "Si", "Si", "Si", "Si", "Mo", "Mo", "Mo", "Mo", "Mo", "Mo", "Mo", "Mo", "Mo", "Mo", "Mo", "Mo", "Mo", "Mo", "Mo", "Mo", "Mo", "Mo", "Si", "Si", "Si", "Si", "Si", "Si", "Pb", "Pb", "Pb", "Pb", "Pb", "Pb", "Pb", "Pb", "Pb", "Pb", "Pb", "Pb", "Pb", "Pb", "Pb", "Pb", "Pb", "Pb", "Pb", "Pb", "Pb", "Pb", "Pb", "Pb", "Pb", "Pb", "Pb", "Pb", "Pb", "Pb", "Pb", "Pb", "Pb", "Pb", "Pb", "Pb", "Pb", "Pb", "Pb", "Pb"], "positions_angstrom": [[-2.799, -7.34, 5.5], [-2.799, -2.466, 5.5], [-2.799, -12.214, 5.5], [-0.647, -9.729, 5.501], [-0.647, -4.854, 5.501], [-0.647, -14.603, 5.501], [-5.171, -8.529, 6.388], [-5.171, -3.655, 6.388], [-5.171, -13.403, 6.388], [-5.169, -6.092, 6.397], [-5.169, -1.218, 6.397], [-5.169, -10.966, 6.397], [-0.917, -7.31, 6.957], [-0.917, -2.436, 6.957], [-0.917, -12.184, 6.957], [-2.529, -9.749, 6.958], [-2.529, -4.875, 6.958], [-2.529, -0.001, 6.958], [-0.007, -9.748, 8.002], [-0.007, -4.874, 8.002], [-0.007, -14.622, 8.002], [-3.439, -7.312, 8.001], [-3.439, -2.438, 8.001], [-3.439, -12.186, 8.001], [-6.081, -7.311, 8.815], [-6.081, -2.437, 8.815], [-6.081, -12.185, 8.815], [-4.259, -9.748, 8.815], [-4.259, -4.874, 8.815], [-4.259, -0.0, 8.815], [-1.723, -8.53, 9.665], [-1.723, -3.656, 9.665], [-1.723, -13.404, 9.665], [-1.723, -6.093, 9.665], [-1.723, -1.218, 9.665], [-1.723, -10.967, 9.665], [-4.336, -7.311, 10.564], [-4.339, -2.438, 10.566], [-4.338, -12.183, 10.564], [-6.007, -9.744, 10.568], [-6.007, -4.873, 10.566], [-6.002, 0.0, 10.565], [-3.442, -9.737, 11.429], [-3.437, -4.869, 11.427], [-3.442, 0.005, 11.425], [-6.9, -7.314, 11.431], [-6.897, -2.442, 11.429], [-6.898, -12.182, 11.426], [-2.506, -7.308, 12.263], [-2.514, -2.439, 12.246], [-2.516, -12.181, 12.253], [-0.943, -9.744, 12.259], [-0.939, -4.876, 12.267], [-0.928, -0.003, 12.235], [-5.174, -8.531, 13.119], [-5.165, -3.657, 13.111], [-5.168, -13.401, 13.11], [-5.173, -6.09, 13.071], [-5.178, -1.218, 13.091], [-5.164, -10.977, 13.087], [-0.727, -7.313, 14.096], [-0.747, -2.451, 14.083], [-0.75, -12.204, 14.054], [-2.733, -9.747, 14.086], [-2.716, -4.848, 14.081], [-2.687, 0.023, 14.065], [-0.107, -9.81, 14.601], [-0.062, -4.901, 14.617], [-0.098, -14.638, 14.596], [-3.359, -7.251, 14.607], [-3.361, -2.384, 14.599], [-3.368, -12.169, 14.638], [-12.493, -17.552, 16.428], [-8.802, -17.776, 16.973], [-7.041, -20.634, 17.317], [-10.654, -20.348, 17.13], [-8.616, -23.345, 16.857], [-6.749, -26.302, 17.028], [-11.949, -23.388, 16.414], [-10.301, -26.151, 17.55], [-8.402, -14.48, 17.118], [-11.566, -14.377, 16.345], [-13.655, -15.979, 19.888], [-10.242, -15.976, 19.904], [-8.265, -18.804, 20.363], [-11.707, -18.861, 20.228], [-9.601, -21.75, 20.026], [-7.513, -24.787, 19.945], [-13.067, -21.833, 20.323], [-11.026, -24.643, 20.371], [-8.925, -27.681, 20.365], [-12.35, -27.659, 20.168], [-7.489, -13.865, 23.214], [-10.936, -13.865, 23.214], [-8.868, -16.79, 23.214], [-12.314, -16.79, 23.214], [-10.247, -19.714, 23.214], [-8.179, -22.638, 23.214], [-13.693, -19.714, 23.214], [-11.625, -22.638, 23.214], [-9.557, -25.563, 23.214], [-13.004, -25.563, 23.214], [-13.923, -17.764, 26.075], [-10.476, -17.764, 26.075], [-8.408, -20.689, 26.075], [-11.855, -20.689, 26.075], [-9.787, -23.613, 26.075], [-7.719, -26.538, 26.075], [-13.234, -23.613, 26.075], [-11.166, -26.538, 26.075], [-9.098, -14.84, 26.075], [-12.544, -14.84, 26.075]]}, "structure_relaxed_by_DFT": {"cell_angstrom": [[-6.893, 0.0, 0.0], [0.0, -14.622, 0.0], [0.0, 0.0, 31.575]], "elements": ["Mo", "Mo", "Mo", "Mo", "Mo", "Mo", "Mo", "Mo", "Mo", "Mo", "Mo", "Mo", "Mo", "Mo", "Mo", "Mo", "Mo", "Mo", "Si", "Si", "Si", "Si", "Si", "Si", "Mo", "Mo", "Mo", "Mo", "Mo", "Mo", "Mo", "Mo", "Mo", "Mo", "Mo", "Mo", "Mo", "Mo", "Mo", "Mo", "Mo", "Mo", "Si", "Si", "Si", "Si", "Si", "Si", "Mo", "Mo", "Mo", "Mo", "Mo", "Mo", "Mo", "Mo", "Mo", "Mo", "Mo", "Mo", "Mo", "Mo", "Mo", "Mo", "Mo", "Mo", "Si", "Si", "Si", "Si", "Si", "Si", "Pb", "Pb", "Pb", "Pb", "Pb", "Pb", "Pb", "Pb", "Pb", "Pb", "Pb", "Pb", "Pb", "Pb", "Pb", "Pb", "Pb", "Pb", "Pb", "Pb", "Pb", "Pb", "Pb", "Pb", "Pb", "Pb", "Pb", "Pb", "Pb", "Pb", "Pb", "Pb", "Pb", "Pb", "Pb", "Pb", "Pb", "Pb", "Pb", "Pb"], "positions_angstrom": [[-2.799, -7.34, 5.5], [-2.799, -2.466, 5.5], [-2.799, -12.214, 5.5], [-0.647, -9.729, 5.501], [-0.647, -4.854, 5.501], [-0.647, -14.603, 5.501], [-5.171, -8.529, 6.388], [-5.171, -3.655, 6.388], [-5.171, -13.403, 6.388], [-5.169, -6.092, 6.397], [-5.169, -1.218, 6.397], [-5.169, -10.966, 6.397], [-0.917, -7.31, 6.957], [-0.917, -2.436, 6.957], [-0.917, -12.184, 6.957], [-2.529, -9.749, 6.958], [-2.529, -4.875, 6.958], [-2.529, -0.001, 6.958], [-0.007, -9.748, 8.002], [-0.007, -4.874, 8.002], [-0.007, -14.622, 8.002], [-3.439, -7.312, 8.001], [-3.439, -2.438, 8.001], [-3.439, -12.186, 8.001], [-6.081, -7.311, 8.815], [-6.081, -2.437, 8.815], [-6.081, -12.185, 8.815], [-4.259, -9.748, 8.815], [-4.259, -4.874, 8.815], [-4.259, -0.0, 8.815], [-1.723, -8.53, 9.665], [-1.723, -3.656, 9.665], [-1.723, -13.404, 9.665], [-1.723, -6.093, 9.665], [-1.723, -1.218, 9.665], [-1.723, -10.967, 9.665], [-4.327, -7.314, 10.547], [-4.323, -2.44, 10.54], [-4.327, -12.183, 10.541], [-6.015, -9.745, 10.546], [-6.013, -4.877, 10.544], [-6.016, -0.0, 10.538], [-3.437, -9.736, 11.414], [-3.434, -4.874, 11.409], [-3.434, 0.004, 11.403], [-6.905, -7.32, 11.417], [-6.903, -2.446, 11.405], [-6.909, -12.183, 11.407], [-2.502, -7.312, 12.263], [-2.505, -2.438, 12.245], [-2.51, -12.182, 12.247], [-0.947, -9.74, 12.262], [-0.944, -4.877, 12.251], [-0.937, -0.003, 12.236], [-5.17, -8.532, 13.128], [-5.176, -3.658, 13.094], [-5.161, -13.401, 13.084], [-5.178, -6.091, 13.064], [-5.173, -1.216, 13.054], [-5.157, -10.975, 13.064], [-0.72, -7.313, 14.101], [-0.733, -2.451, 14.082], [-0.718, -12.205, 14.042], [-2.733, -9.748, 14.09], [-2.734, -4.854, 14.062], [-2.703, 0.018, 14.074], [-0.087, -9.819, 14.61], [-0.081, -4.899, 14.609], [-0.072, -14.643, 14.584], [-3.363, -7.252, 14.617], [-3.372, -2.39, 14.592], [-3.364, -12.174, 14.624], [-12.446, -17.576, 16.459], [-8.78, -17.675, 16.955], [-7.001, -20.564, 17.286], [-10.548, -20.302, 17.13], [-8.611, -23.288, 16.838], [-6.762, -26.202, 17.086], [-12.026, -23.271, 16.503], [-10.313, -26.043, 17.398], [-8.38, -14.335, 17.029], [-11.601, -14.366, 16.439], [-13.676, -15.98, 19.713], [-10.412, -15.872, 19.504], [-8.42, -18.694, 20.339], [-11.812, -18.766, 20.17], [-9.604, -21.739, 20.027], [-7.606, -24.758, 20.046], [-13.085, -21.808, 20.215], [-11.116, -24.612, 20.227], [-8.984, -27.721, 20.329], [-12.394, -27.667, 20.111], [-7.432, -13.912, 23.088], [-10.878, -13.912, 23.088], [-8.81, -16.836, 23.088], [-12.257, -16.836, 23.088], [-10.189, -19.76, 23.088], [-8.121, -22.685, 23.088], [-13.635, -19.76, 23.088], [-11.568, -22.685, 23.088], [-9.5, -25.609, 23.088], [-12.946, -25.609, 23.088], [-13.865, -17.811, 25.948], [-10.419, -17.811, 25.948], [-8.351, -20.735, 25.948], [-11.797, -20.735, 25.948], [-9.729, -23.66, 25.948], [-7.662, -26.584, 25.948], [-13.176, -23.66, 25.948], [-11.108, -26.584, 25.948], [-9.04, -14.886, 25.948], [-12.487, -14.886, 25.948]]}, "work_of_adhesion_is_capped": "The calculated work to part is larger than the metal's own work of cohesion, so the work of adhesion is the latter. The work to part is the interface's, and a margin of under about 0.1 J/m² doesn't settle which would break first.", "run_times": ["search of a film's placings with PET-MAD (112 atoms): 83 s on 16 vCPUs (AMD EPYC).", "r²SCAN+rVV10 relaxation of a slab, 5 runs (40 to 112 atoms): 39 to 582 s each on 16 vCPUs (AMD EPYC, Intel Xeon)."]}